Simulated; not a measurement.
{"property": "XPS core-level shifts at a defect", "host": "wurtzite GaN", "formula": "GaN", "space_group": "P6_3mc", "defect": "an interstitial Pt", "symbol": "Pt_i(+4)", "charge": 4, "series": ["Core-level shifts of the host's atoms around an interstitial guest in wurtzite GaN"], "method": "Every value is calculated by DFT, and not measured, in the plane-wave PAW program VASP 6.6.1. The cell has 156 sites, on a lattice from r²SCAN in our DFT code, with one mean-value k-point, a cutoff of 410 eV, a finer grid for the density than usual and the PAW files Ga_d_GW, N and Pt. The start is the lowest state of this charge in an earlier search of many sites, shapes and spins, in r²SCAN and HSE06. Its relaxation is in the meta-GGA r²SCAN, as a closed shell. That state's bonds, charges and core levels are used to choose at most three atoms, within 5.5 Å of the defect. On that structure, r²SCAN, the screened hybrid HSE06 and the GGA PBEsol give each one's binding energy as the difference of two total energies (ΔSCF), without and with a whole core hole. Its electron leaves the cell, the valence electrons relax, and the atoms and the other core electrons are held. The hole has no spin, and there is no spin–orbit coupling. Such an energy holds a constant of the PAW file, so only its shift is given, from a reference in the same supercell. Our own code aligns each cell with the perfect one by its far atoms' core levels, and takes out the potential of a charged defect's images, as Kumagai and Oba's point charges (Phys. Rev. B 89, 195205) in the crystal's calculated static permittivity. Bader charges are from critic2, with the smooth valence density summed in the whole density's basins, so they can differ from all-electron ones. The warm-ups start from neutral atoms' density, which in a charged cell draws a harmless warning from VASP's mixer (BRMIX).", "definitions": "A positive shift is to a higher binding energy. It's that between two peaks of one sample, with one Fermi level, in the limit of few defects. A defect that moves the Fermi level also moves all the peaks together, which isn't counted. A charged defect's own potential is counted, with no screening by free carriers or by a nearby defect of the other sign. The initial-state part is from the Kohn–Sham core level in the ground state, and the screening part is the rest, which is negative where the electrons screen the hole better than at the reference. The final state is the one that an SCF with a closed shell reached, and there are no satellites, widths or intensities. Few atoms lie beside a dilute defect, so a shift doesn't show that its peak could be seen. A small v is a vacancy.", "lab_check": "This method missed its lab check, whose mark was a mean miss of 25%. On 36 shifts of a host's atom with one or two known bonds changed, r²SCAN's mean miss was 0.63 eV, or 56% of the measured shifts' mean size (59% in HSE06 and 52% in PBEsol). Of the 34 that were measured at 0.3 eV or more, it gave 33 the right sign and 1 almost no shift, but it gave the smaller shift of Si–H in silicon the wrong sign. All are lines of O, C, Si, Ge or As, so no metal's line was checked, and none was measured at a lone defect in a bulk crystal. They are of the same bond at a surface, at an interface or in a film, where its strain, screening and charge differ. Our shift was too large in 13 of the 14 where our defect was charged (mostly O–H), and too small in 15 of the 22 where it was neutral. On 6 shifts between two forms of a guest, mostly in heavily doped or implanted samples, r²SCAN's mean miss was 2.55 eV (89%), with every sign right. Most of that miss is from two shifts in SiO₂ between forms of opposite charge, which it made about 2.5 times too large.", "known_error": "In our tests in r²SCAN, a cell about twice as large moved 35 shifts at 16 charged defects by a mean 0.02 eV (1.5% of their mean size) and at most 0.08, and 12 shifts at 6 neutral ones by a mean 0.04 eV (6%) and at most 0.15, at a deep defect in silicon. A cutoff of 600 eV with harder PAW files for the light elements moved 20 shifts by a mean 0.01 eV (0.7%). Like atoms' core levels in the perfect cells differ by up to 0.04 eV, and mostly by under 0.01, so a shift of under 0.1 eV means little. Searching 47 defects again, with three times the random moves, found a state that was over 0.1 eV lower at 5 of their 154 stable charges (3%), all in oxides.", "lines": [{"line": "Pt 4f", "atom": "Pt1", "which": "the defect's own Pt", "neighbours_in_r²SCAN": "6 N at 2.08 to 2.36 Å and 3 Ga at 2.40 to 2.45 Å", "Bader_charge_in_r²SCAN_e": 0.74, "against": "the line of Pt_i(0) in the same crystal", "no_value": {"r²SCAN": "With the core hole, the far atoms feel about half of the usual charge or less, by a rough test of ours. So unless a filled defect level is only polarised, the valence band may have given the defect much of an electron, leaving a hole spread over the cell, whose energy this cell can't give."}}, {"line": "Ga 2p", "atom": "Ga10", "which": "the Ga whose bonds the defect changes most, or one of several such, which is on or near a site of its own, 2.5 Å from the nearest part of the defect", "neighbours_in_r²SCAN": "4 N at 1.82 to 2.19 Å, 1 Pt at 2.45 Å and 1 Ga at 2.61 Å", "Bader_charge_in_r²SCAN_e": 1.59, "against": "the line of Ga in the perfect crystal", "shift_eV": {"r²SCAN": 2.49, "HSE06": 2.61, "PBEsol": 2.39}, "agreement_between_methods": "The three methods agree on the sign. They span 0.22 eV, or 9% of their mean size.", "parts_in_r²SCAN_eV": {"initial_state": 2.66, "screening": -0.17}, "alignment_and_images_included_in_r²SCAN_eV": 1.38, "reference_sites_in_r²SCAN": [{"neighbours": "4 N at 1.95 Å", "Bader_charge_e": 1.61}]}, {"line": "N 1s", "atom": "N2", "which": "the N whose bonds the defect changes most, or one of several such, which is on or near a site of its own, 2.1 Å from the nearest part of the defect", "neighbours_in_r²SCAN": "3 Ga at 1.95 to 2.00 Å and 1 Pt at 2.08 Å", "Bader_charge_in_r²SCAN_e": -1.35, "against": "the line of N in the perfect crystal", "shift_eV": {"r²SCAN": 1.72, "HSE06": 1.84, "PBEsol": 1.67}, "agreement_between_methods": "The three methods agree on the sign. They span 0.17 eV, or 10% of their mean size.", "parts_in_r²SCAN_eV": {"initial_state": 2.13, "screening": -0.41}, "alignment_and_images_included_in_r²SCAN_eV": 1.39, "reference_sites_in_r²SCAN": [{"neighbours": "4 Ga at 1.95 Å", "Bader_charge_e": -1.61}]}], "structure_in_r²SCAN": {"shape": "One Pt lies between the sites, with 6 N at 2.08 to 2.36 Å and 3 Ga at 2.40 to 2.45 Å. Of the host's other atoms, these have drawn together: Ga–Ga from 3.18 to 2.61 Å and Ga–N from 3.23 to 2.19 Å. Of the host's other atoms, these have drawn apart: Ga–N from 1.95 to 3.02 Å.", "largest_force_eV_per_Å": 0.03, "nearest_and_most_shifted_atoms": {"columns": "atom, x, y and z (Å from the defect's middle), Bader charge (e), and initial-state shift (eV; Ga 2p, N 1s and Pt 4f) from its own site in the perfect crystal, or for one of the defect's own atoms from its reference", "rows": ["Pt1 0.000 0.000 0.000 +0.74 +5.16", "N2 1.329 -0.764 1.404 -1.35 +2.13", "N3 -0.132 1.823 1.164 -1.46 +2.53", "N4 -1.648 -0.800 1.158 -1.46 +2.54", "N5 -0.198 -1.726 -1.340 -1.45 +2.73", "N6 1.402 1.037 -1.336 -1.45 +2.73", "N7 -1.698 0.979 -1.321 -1.50 +2.52", "Ga8 -0.202 2.240 -0.850 +1.60 +2.45", "Ga9 -2.045 -0.948 -0.852 +1.61 +2.45", "Ga10 1.610 -0.929 -1.596 +1.59 +2.66", "Ga11 -0.160 -1.865 2.031 +1.62 +1.53", "Ga12 1.541 1.075 2.039 +1.62 +1.53", "Ga13 -1.819 1.045 1.939 +1.62 +1.69", "Ga14 -0.160 -3.613 -0.672 +1.64 +1.38", "Ga15 3.064 1.940 -0.666 +1.64 +1.38", "N16 -0.164 -3.605 1.258 -1.60 +1.29"]}, "references": {"Pt_i(0)": "One Pt lies between the sites, with 3 N at 2.05 to 2.51 Å and 5 Ga at 2.20 to 2.60 Å. Of the host's other atoms, these have drawn apart: Ga–N from 1.95 to 2.97 Å and Ga–N from 1.95 to 2.94 Å."}, "primitive_cell_Å": ["3.1839 0.0000 0.0000", "-1.5920 2.7574 0.0000", "0.0000 0.0000 5.1846"], "supercell_matrix": [[3, -1, 1], [-2, -3, 2], [1, -2, -2]], "nearest_image_Å": 12.6}, "run_times": ["r²SCAN relaxation in VASP, with core levels and a triplet's single point, 2 runs (157 atoms): 1,364 to 2,267 s each on 16 vCPUs (AMD EPYC).", "r²SCAN relaxation of the perfect cell in VASP, with core levels (156 atoms): 701 s on 16 vCPUs (AMD EPYC).", "r²SCAN single point in VASP, and its Bader charges in critic2, 3 runs (156 to 157 atoms): 552 to 673 s each on 16 vCPUs (AMD EPYC, Intel Xeon).", "r²SCAN single points without a core hole and with each, in VASP, from a semilocal warm-up, 4 runs (156 to 157 atoms): 612 to 3,779 s each on 16 vCPUs (AMD EPYC).", "HSE06 single point without a core hole, in VASP, from a semilocal warm-up, 2 runs (156 to 157 atoms): 2,698 to 3,015 s each on 16 vCPUs (AMD EPYC).", "HSE06 single point with a core hole, in VASP, from a semilocal warm-up, 4 runs (156 to 157 atoms): 1,786 to 3,912 s each on 16 vCPUs (AMD EPYC, Intel Xeon).", "PBEsol single points without a core hole and with each, in VASP, from a semilocal warm-up, 3 runs (156 to 157 atoms): 486 to 1,191 s each on 16 vCPUs (AMD EPYC).", "PBEsol single point without a core hole, in VASP, from a semilocal warm-up (156 atoms): 181 s on 16 vCPUs (Intel Xeon)."]}